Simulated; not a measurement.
{"formula": "La2O3", "space_group": "Ia-3", "property": "relaxed structure and ground state", "method": {"name": "r²SCAN", "program": "ABINIT 10.8.3", "in_general": "The crystal is relaxed with density functional theory in ABINIT, a plane-wave PAW code, using r²SCAN, a meta-GGA functional, with spin. DFT starts from a learned potential's guess (PET-MAD or PET-OMat) where that lies near the starting structure, and from the starting structure too where the guess goes far. A few collinear magnetic orders are tried wherever a moment survives, and the relaxation keeps the starting symmetry unless such an order lowers it. All this is at 0 K, for perfectly ordered crystals, without zero-point energy, spin–orbit coupling, a Hubbard U or long-range dispersion forces. ABINIT's PAW files are the JTH set, which was made with PBE.", "caveats": ["With this program's PAW files, the formation energies of some oxides, nitrides and fluorides lay 0.04 to 0.07 eV per atom from another program's in tests."]}, "structure": {"cell": {"a": 11.406}, "sites": [["La", "8a", 0, 0, 0], ["La", "24d", 0.279, 0, 0.25], ["O", "48e", 0.1019, 0.1393, 0.6286]], "relaxed_in": "r²SCAN", "starting_structure": "a calculated one from the Materials Project", "before_relaxation": {"space_group": "Ia-3", "cell": {"a": 11.36}, "sites": [["La", "8a", 0, 0, 0], ["La", "24d", 0.2785, 0, 0.25], ["O", "48e", 0.1021, 0.1395, 0.6283]]}}, "values": {"volume_Å3_per_atom": 18.55, "density_g_per_cm3": 5.83, "formation_energy_eV_per_atom": -3.648, "band_gap_eV": 3.87, "least_direct_gap_eV": 4.04, "magnetic_order": "none"}, "measured": ["Measured at an unlisted temperature: a = 11.420 Å (Bommer, Zeitschrift für anorganische und allgemeine Chemie 241, 273, 1939; COD 1537842). Cells that old were often given in kX units, and so may be 0.2% too short. The relaxed volume is 0.4% smaller. Only the cell is compared, since that entry's coordinates are uncertain."], "notes_on_the_results": {"notes": ["Relaxed La₂O₃: space group Ia-3, 40 atoms in the primitive cell, 18.55 Å³ per atom, 5.83 g/cm³", "Neighbours: La1 has 6 O at 2.45 Å [LaO₆ octahedron, angles 78 to 102°]. La2 has 6 O (2 at 2.42, 2 at 2.43 and 2 at 2.51 Å). O has 4 La at 2.42 to 2.51 Å. The shortest La–La distance is 3.81 Å.", "Formation energy: −3.648 eV per atom, from double hcp La (space group P6_3/mmc) and O₂ molecules.", "Magnetism: no moments survive from a start with parallel spins.", "Band gap (r²SCAN): 3.87 eV, indirect, from H to Γ. The least direct gap is 4.04 eV, at Γ."]}, "run_times": {"this_calculation": ["The learned potential PET-MAD, first guess at the structure, which DFT may not use (40 atoms): 15 s on 4 vCPUs (AMD EPYC).", "ABINIT, r²SCAN single point, 2 runs (40 atoms): 7.0 min (3×3×3 k-mesh) and 12 min (2×2×2 k-mesh, spin-polarised, light settings) on 16 vCPUs (Intel Xeon).", "The learned potential PET-OMat, finite-difference Hessian to precondition DFT's relaxation (40 atoms): 10 s on 4 vCPUs (Intel Xeon).", "ABINIT, r²SCAN relaxation (40 atoms, 2×2×2 k-mesh, 3 steps): 14 min on 16 vCPUs (Intel Xeon).", "ABINIT, r²SCAN single point with band energies (40 atoms, 3×3×3 k-mesh, bands at 59 k-points): 41 min on 16 vCPUs (Intel Xeon).", "Together these used 20 vCPU-hours."]}}